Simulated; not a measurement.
{"material": "amorphous Al₀.₈Er₀.₂O₁.₀₉N₀.₂₇ on Si₃Ge", "family": "amorphous insulators on silicon, germanium and other cubic channels", "design": {"channel": "Si3Ge", "host": "Al", "guest": "Er", "share": 0.2, "nitrogen": 0.2}, "what": "one periodic stack of amorphous Al₀.₈Er₀.₂O₁.₀₉N₀.₂₇ and Si₃Ge(001), with two interfaces", "formula": "Al47Er12Ge24N19O76Si64", "method": "A stack is periodic, with two abrupt interfaces on Si₃Ge(001), and has no native oxide, interlayer, hydrogen or fixed charge. The insulator has just enough extra anions to take the electrons of the faces' cut bonds. The channel is an unstrained, ordered cell of eight atoms, and not a random alloy. The insulator was melted and quenched between the faces by the learned potential PET-MAD, with every mass set to 25 u, under restraints that keep the channel whole, its back bonds free of anions, the anions apart and the film unpolarised. Then r²SCAN relaxed it for up to about eight steps at one k-point, with the channel's inner planes held, and lined up the two sides by the potentials at their atoms. The insulator's edges are medians over 6 cells of the glass alone, which PET-MAD quenched and r²SCAN relaxed. They are from PBE0 with 1/ε∞ of exact exchange, in one snapshot of PET-MAD's zero-point and 300 K vibrations. The channel's edges are HSE06's at r²SCAN's lattice, with the valence edge raised as spin–orbit coupling raises r²SCAN's. The code is our DFT code, but for the channel's lattice and spin–orbit shift and the glass's ε∞, which are VASP's.", "check_against_measurements": {"summary": "This method failed its check, against internal photoemission from one group on 12 channels and photoemission from seven groups on silicon. Between channels, a change in the insulator's conduction edge over the channel's valence edge was 0.68 eV off (root mean square), where 0.5 was allowed and predicting no change gives 0.70. A change of insulator was 0.69 eV off for electrons, against 0.64, and 0.87 for holes, against 0.92. Without silica, both were about twice as far off as predicting no change. Against internal photoemission, the conduction edges of insulators other than silica lay 0.5 eV too low on silicon, on average, and 0.5 eV too high on germanium. Barriers for holes were 0.7 eV too high on average, and Al₂O₃'s and HfO₂'s on silicon 0.9 to 2.3 eV too high. Nine of the alloy channels weren't compared, SiGe among them. The channel's gap, which the barrier for electrons subtracts, is unchecked, as are the density, the permittivity and the bonds.", "properties": {}}, "known_limit": "Where our DFT code holds a lanthanide's 4f shell in the core, it uses pslibrary's PAW files with an added f projector. That projector was set by agreement with VASP, so a repeat in VASP isn't wholly independent.", "caveats": ["The potential feels no long-range field, and it sets where the ions near the interface end up, and so the interface's dipole. Melting eight pairs again in r²SCAN moved their mean barriers by up to 0.7 eV, and the standard errors leave that out.", "A stack has a gap if r²SCAN gives it over 0.3 eV at its one k-point. The others are averaged in, and the mean is unsound if they are the majority.", "The learned potential treated Er as Y. DFT has Er with its 4f shell in the core, so the edges leave out any 4f levels.", "By our own rule, a cell is partly crystallised if its cations' strongest Bragg peak is over half a perfect crystal's. Glassy ones have 0.15 to 0.4 of it, and some lie between.", "The hybrid's gaps of these glasses can miss those of real films by about 2 eV either way. Silica's is 9.9 eV against a measured 8.9 (Afanas'ev and Stesmans, 2000)."], "against_photoemission": "This very pair wasn't compared. In the check's Al₂O₃ on Si, the insulator's conduction edge over the channel's valence edge is 1.37 eV below the median of 4 series of measurements (whose values span 0.6 eV), and the barrier for holes is 1.87 eV above the median of 6 series of measurements (whose values span 1.0 eV). Nitrogen moves the valence edge, and this design may miss by another amount.", "this_stack": {"electron_barrier_ev": null, "hole_barrier_ev": null, "r2scan_gap_at_one_k_point_ev": 0.642}, "mean_of_all_stacks": {"electron_barrier_ev": null, "hole_barrier_ev": null, "percent_with_a_gap": 80.0}, "partly_crystallised": false, "strongest_bragg_peak_of_the_cations": 0.18, "mean_atom_of_the_channel_faces": {"bonds_to_insulator_anions": 1.875, "bonds_to_insulator_cations": 0.062, "bonds_along_the_face": 0.0, "share_with_under_four_bonds": 0.125}, "largest_force_left_ev_angstrom": 0.115, "quench_ps": 13.8, "structure_from_learned_potential": {"lattice_angstrom": [[10.99, 0.0, 0.0], [0.0, 10.99, 0.0], [0.0, 0.0, 31.801]], "sites_fractional": [["Si", 0.9607, 0.9902, 0.4322], ["Si", 0.2763, 0.2732, 0.432], ["Si", 0.0361, 0.5262, 0.4335], ["Si", 0.2232, 0.7185, 0.415], ["Si", 0.5227, 0.0312, 0.4374], ["Si", 0.7298, 0.2505, 0.4325], ["Si", 0.4825, 0.4782, 0.4467], ["Si", 0.7812, 0.767, 0.4312], ["Ge", 0.1283, 0.3752, 0.3904], ["Si", 0.3853, 0.1327, 0.3906], ["Ge", 0.1195, 0.8889, 0.3885], ["Si", 0.3952, 0.6212, 0.3928], ["Ge", 0.6154, 0.386, 0.3916], ["Si", 0.8663, 0.1332, 0.3887], ["Ge", 0.6268, 0.8774, 0.3939], ["Si", 0.8887, 0.6284, 0.3889], ["Si", 0.0001, 0.2516, 0.3468], ["Ge", 0.2575, 0.0075, 0.3463], ["Si", 0.0023, 0.753, 0.3443], ["Ge", 0.2563, 0.5028, 0.3465], ["Si", 0.5031, 0.2546, 0.3455], ["Ge", 0.7474, 0.0024, 0.3455], ["Si", 0.5031, 0.7533, 0.3477], ["Ge", 0.7532, 0.5046, 0.3472], ["Si", 0.1236, 0.1264, 0.3024], ["Si", 0.3764, 0.3736, 0.3024], ["Si", 0.1236, 0.6264, 0.3024], ["Si", 0.3764, 0.8736, 0.3024], ["Si", 0.6236, 0.1264, 0.3024], ["Si", 0.8764, 0.3736, 0.3024], ["Si", 0.6236, 0.6264, 0.3024], ["Si", 0.8764, 0.8736, 0.3024], ["Si", 0.9986, 0.0014, 0.2601], ["Si", 0.2514, 0.2486, 0.2601], ["Si", 0.9986, 0.5014, 0.2601], ["Si", 0.2514, 0.7486, 0.2601], ["Si", 0.4986, 0.0014, 0.2601], ["Si", 0.7514, 0.2486, 0.2601], ["Si", 0.4986, 0.5014, 0.2601], ["Si", 0.7514, 0.7486, 0.2601], ["Ge", 0.1236, 0.3736, 0.2169], ["Si", 0.3764, 0.1264, 0.2169], ["Ge", 0.1236, 0.8736, 0.2169], ["Si", 0.3764, 0.6264, 0.2169], ["Ge", 0.6236, 0.3736, 0.2169], ["Si", 0.8764, 0.1264, 0.2169], ["Ge", 0.6236, 0.8736, 0.2169], ["Si", 0.8764, 0.6264, 0.2169], ["Si", 0.9986, 0.2486, 0.1728], ["Ge", 0.2514, 0.0014, 0.1728], ["Si", 0.9986, 0.7486, 0.1728], ["Ge", 0.2514, 0.5014, 0.1728], ["Si", 0.4986, 0.2486, 0.1728], ["Ge", 0.7514, 0.0014, 0.1728], ["Si", 0.4986, 0.7486, 0.1728], ["Ge", 0.7514, 0.5014, 0.1728], ["Si", 0.1236, 0.1264, 0.1296], ["Si", 0.3764, 0.3736, 0.1296], ["Si", 0.1236, 0.6264, 0.1296], ["Si", 0.3764, 0.8736, 0.1296], ["Si", 0.6236, 0.1264, 0.1296], ["Si", 0.8764, 0.3736, 0.1296], ["Si", 0.6236, 0.6264, 0.1296], ["Si", 0.8764, 0.8736, 0.1296], ["Si", 0.9959, 0.0063, 0.0873], ["Si", 0.246, 0.2574, 0.0861], ["Si", 0.0056, 0.4974, 0.0891], ["Si", 0.2534, 0.7471, 0.0861], ["Si", 0.5015, 0.001, 0.087], ["Si", 0.7558, 0.2403, 0.0861], ["Si", 0.4966, 0.4995, 0.0834], ["Si", 0.7475, 0.7507, 0.0879], ["Ge", 0.1243, 0.3854, 0.0391], ["Si", 0.3687, 0.1259, 0.0476], ["Ge", 0.1164, 0.8739, 0.0474], ["Si", 0.3768, 0.6344, 0.0374], ["Ge", 0.6155, 0.3501, 0.0445], ["Si", 0.8876, 0.1276, 0.038], ["Ge", 0.6269, 0.8738, 0.0414], ["Si", 0.8806, 0.6243, 0.0511], ["Si", 0.9824, 0.2843, 0.9933], ["Ge", 0.2399, 0.0043, 0.0016], ["Si", 0.9947, 0.7453, 0.005], ["Ge", 0.2136, 0.5502, 0.9901], ["Si", 0.4947, 0.2171, 0.9981], ["Ge", 0.7892, 0.9618, 0.9957], ["Si", 0.4696, 0.7963, 0.996], ["Ge", 0.7657, 0.4788, 0.0126], ["N", 0.9836, 0.3819, 0.7338], ["Er", 0.3641, 0.9082, 0.5408], ["Er", 0.0757, 0.7833, 0.5007], ["O", 0.0078, 0.0283, 0.6459], ["Al", 0.6168, 0.0232, 0.7425], ["Al", 0.1232, 0.7977, 0.7886], ["Al", 0.166, 0.965, 0.8772], ["O", 0.0531, 0.3056, 0.6514], ["Al", 0.3017, 0.7039, 0.7466], ["Er", 0.8444, 0.9977, 0.5161], ["O", 0.934, 0.6638, 0.5205], ["N", 0.0932, 0.666, 0.9727], ["O", 0.4615, 0.7492, 0.8636], ["O", 0.5544, 0.1027, 0.9736], ["O", 0.966, 0.8971, 0.5581], ["O", 0.7218, 0.3897, 0.562], ["N", 0.211, 0.3213, 0.7936], ["O", 0.0697, 0.4568, 0.8848], ["O", 0.325, 0.9151, 0.8926], ["Er", 0.3151, 0.0208, 0.736], ["O", 0.8951, 0.8317, 0.9779], ["O", 0.5134, 0.5008, 0.5857], ["Al", 0.9721, 0.6983, 0.6492], ["Al", 0.9368, 0.5385, 0.8706], ["N", 0.7892, 0.4948, 0.6785], ["Er", 0.9914, 0.5955, 0.7531], ["Al", 0.056, 0.9376, 0.603], ["O", 0.7174, 0.3317, 0.8382], ["O", 0.954, 0.6849, 0.8906], ["Al", 0.4824, 0.8717, 0.9018], ["O", 0.4878, 0.0185, 0.4887], ["O", 0.6054, 0.2069, 0.6231], ["Al", 0.0793, 0.2842, 0.8973], ["O", 0.3537, 0.8846, 0.9974], ["O", 0.2729, 0.4911, 0.9415], ["O", 0.9348, 0.2694, 0.8693], ["O", 0.7626, 0.9532, 0.7472], ["O", 0.4802, 0.757, 0.5211], ["N", 0.5024, 0.2569, 0.5439], ["Al", 0.4743, 0.1343, 0.8341], ["N", 0.3483, 0.2012, 0.6415], ["Al", 0.37, 0.3019, 0.7725], ["O", 0.4833, 0.2903, 0.8119], ["Al", 0.093, 0.2728, 0.7562], ["O", 0.4344, 0.0366, 0.588], ["O", 0.1916, 0.8564, 0.8335], ["O", 0.9766, 0.4565, 0.4719], ["N", 0.5241, 0.5083, 0.4964], ["O", 0.729, 0.8453, 0.5319], ["O", 0.5614, 0.5111, 0.8983], ["O", 0.8372, 0.0373, 0.8521], ["Al", 0.5609, 0.4097, 0.5418], ["O", 0.875, 0.3832, 0.985], ["O", 0.2397, 0.5792, 0.6093], ["Al", 0.5739, 0.6472, 0.7697], ["O", 0.7516, 0.9903, 0.9426], ["O", 0.7078, 0.2344, 0.921], ["Er", 0.6949, 0.5525, 0.611], ["Al", 0.8645, 0.2686, 0.7428], ["O", 0.7614, 0.3208, 0.4746], ["O", 0.2196, 0.7394, 0.5447], ["N", 0.7196, 0.3503, 0.7583], ["O", 0.3126, 0.9554, 0.6705], ["O", 0.0597, 0.8898, 0.9091], ["O", 0.2415, 0.2926, 0.8842], ["Al", 0.1566, 0.0757, 0.4843], ["Al", 0.6364, 0.2576, 0.7977], ["O", 0.3685, 0.3815, 0.446], ["O", 0.6991, 0.6974, 0.8933], ["Al", 0.7415, 0.6578, 0.6999], ["O", 0.2749, 0.4163, 0.6833], ["N", 0.3397, 0.6452, 0.6934], ["O", 0.8147, 0.4715, 0.899], ["Al", 0.5734, 0.1469, 0.5102], ["Al", 0.2199, 0.7345, 0.6005], ["N", 0.1771, 0.6291, 0.7799], ["N", 0.846, 0.7081, 0.6102], ["N", 0.1062, 0.1094, 0.8583], ["Al", 0.3093, 0.0394, 0.6247], ["Er", 0.835, 0.8522, 0.8968], ["Al", 0.4162, 0.4944, 0.7065], ["Al", 0.7136, 0.2365, 0.5796], ["Er", 0.3844, 0.6055, 0.5509], ["O", 0.3324, 0.1039, 0.8119], ["N", 0.1339, 0.6426, 0.4481], ["O", 0.9592, 0.1829, 0.7809], ["O", 0.8901, 0.5307, 0.8159], ["O", 0.1621, 0.1797, 0.7157], ["Al", 0.7913, 0.3154, 0.8876], ["N", 0.9691, 0.8104, 0.7714], ["O", 0.1978, 0.9944, 0.5876], ["Al", 0.6986, 0.5609, 0.9229], ["Al", 0.9558, 0.178, 0.6496], ["Er", 0.8084, 0.5025, 0.5004], ["O", 0.4369, 0.7167, 0.7751], ["O", 0.4058, 0.2059, 0.7312], ["Al", 0.719, 0.1241, 0.6568], ["Al", 0.6639, 0.4265, 0.7102], ["O", 0.3217, 0.5059, 0.85], ["O", 0.0456, 0.2489, 0.9497], ["Al", 0.6257, 0.1018, 0.9235], ["O", 0.4353, 0.3167, 0.9685], ["O", 0.5156, 0.7956, 0.9481], ["Al", 0.6925, 0.9903, 0.8355], ["N", 0.9999, 0.068, 0.4761], ["Al", 0.4815, 0.2235, 0.6822], ["O", 0.2221, 0.849, 0.7477], ["Al", 0.0818, 0.7348, 0.9197], ["Al", 0.3031, 0.7737, 0.8617], ["Al", 0.8406, 0.7428, 0.5555], ["O", 0.2236, 0.9391, 0.4931], ["O", 0.6014, 0.9695, 0.8835], ["O", 0.627, 0.1433, 0.4525], ["O", 0.3732, 0.7854, 0.6037], ["O", 0.5259, 0.3783, 0.6853], ["Al", 0.2166, 0.5582, 0.664], ["O", 0.6398, 0.7222, 0.6595], ["Er", 0.4483, 0.8068, 0.6685], ["Al", 0.2138, 0.2723, 0.6712], ["N", 0.8698, 0.7722, 0.6891], ["Al", 0.4617, 0.1938, 0.5948], ["O", 0.6147, 0.1369, 0.7], ["O", 0.2088, 0.6802, 0.8916], ["O", 0.8295, 0.1966, 0.6164], ["O", 0.6229, 0.5674, 0.815], ["Al", 0.7481, 0.4627, 0.8072], ["N", 0.0533, 0.5761, 0.6762], ["O", 0.8574, 0.1677, 0.6961], ["O", 0.7008, 0.5761, 0.9756], ["O", 0.4937, 0.1688, 0.887], ["Al", 0.5752, 0.6363, 0.8637], ["O", 0.2367, 0.204, 0.4746], ["O", 0.71, 0.6258, 0.5472], ["N", 0.6089, 0.09, 0.7993], ["O", 0.7367, 0.9714, 0.646], ["Al", 0.2164, 0.5184, 0.8911], ["O", 0.7265, 0.6966, 0.7547], ["O", 0.3814, 0.4602, 0.7605], ["Al", 0.806, 0.8214, 0.7787], ["Al", 0.7674, 0.8196, 0.6443], ["O", 0.5773, 0.5618, 0.7223], ["N", 0.8751, 0.874, 0.4534], ["Al", 0.2603, 0.4928, 0.7992], ["Er", 0.4315, 0.3569, 0.904], ["O", 0.7109, 0.1271, 0.5386], ["Al", 0.9542, 0.1367, 0.8373], ["Er", 0.9374, 0.9453, 0.7137], ["O", 0.4948, 0.9335, 0.7264], ["O", 0.7323, 0.8396, 0.8264], ["Al", 0.6321, 0.7253, 0.5126], ["Al", 0.2252, 0.2051, 0.8369], ["O", 0.0918, 0.7937, 0.6268], ["Al", 0.9656, 0.4364, 0.6795], ["O", 0.7089, 0.6795, 0.4654]]}, "structure_after_r2scan": {"lattice_angstrom": [[10.99, 0.0, 0.0], [0.0, 10.99, 0.0], [0.0, 0.0, 31.801]], "sites_fractional": [["Si", 0.9574, 0.982, 0.4335], ["Si", 0.2752, 0.2656, 0.431], ["Si", 0.0324, 0.5217, 0.433], ["Si", 0.2192, 0.7164, 0.4152], ["Si", 0.5213, 0.0251, 0.4364], ["Si", 0.728, 0.2445, 0.4329], ["Si", 0.4782, 0.4722, 0.4457], ["Si", 0.7784, 0.759, 0.4314], ["Ge", 0.1267, 0.3714, 0.3905], ["Si", 0.3853, 0.1281, 0.3898], ["Ge", 0.1175, 0.8872, 0.3892], ["Si", 0.3925, 0.6191, 0.3936], ["Ge", 0.6153, 0.3815, 0.3921], ["Si", 0.8677, 0.1286, 0.3902], ["Ge", 0.6255, 0.8711, 0.3941], ["Si", 0.887, 0.6248, 0.3886], ["Si", 0.9981, 0.2489, 0.3467], ["Ge", 0.2553, 0.0053, 0.3458], ["Si", 0.0005, 0.7505, 0.3443], ["Ge", 0.2543, 0.5005, 0.3465], ["Si", 0.5024, 0.2528, 0.3451], ["Ge", 0.7465, 0.0014, 0.346], ["Si", 0.5007, 0.7502, 0.3473], ["Ge", 0.7515, 0.5025, 0.3469], ["Si", 0.1236, 0.1264, 0.3024], ["Si", 0.3764, 0.3736, 0.3024], ["Si", 0.1236, 0.6264, 0.3024], ["Si", 0.3764, 0.8736, 0.3024], ["Si", 0.6236, 0.1264, 0.3024], ["Si", 0.8764, 0.3736, 0.3024], ["Si", 0.6236, 0.6264, 0.3024], ["Si", 0.8764, 0.8736, 0.3024], ["Si", 0.9986, 0.0014, 0.2601], ["Si", 0.2514, 0.2486, 0.2601], ["Si", 0.9986, 0.5014, 0.2601], ["Si", 0.2514, 0.7486, 0.2601], ["Si", 0.4986, 0.0014, 0.2601], ["Si", 0.7514, 0.2486, 0.2601], ["Si", 0.4986, 0.5014, 0.2601], ["Si", 0.7514, 0.7486, 0.2601], ["Ge", 0.1236, 0.3736, 0.2169], ["Si", 0.3764, 0.1264, 0.2169], ["Ge", 0.1236, 0.8736, 0.2169], ["Si", 0.3764, 0.6264, 0.2169], ["Ge", 0.6236, 0.3736, 0.2169], ["Si", 0.8764, 0.1264, 0.2169], ["Ge", 0.6236, 0.8736, 0.2169], ["Si", 0.8764, 0.6264, 0.2169], ["Si", 0.9986, 0.2486, 0.1728], ["Ge", 0.2514, 0.0014, 0.1728], ["Si", 0.9986, 0.7486, 0.1728], ["Ge", 0.2514, 0.5014, 0.1728], ["Si", 0.4986, 0.2486, 0.1728], ["Ge", 0.7514, 0.0014, 0.1728], ["Si", 0.4986, 0.7486, 0.1728], ["Ge", 0.7514, 0.5014, 0.1728], ["Si", 0.1236, 0.1264, 0.1296], ["Si", 0.3764, 0.3736, 0.1296], ["Si", 0.1236, 0.6264, 0.1296], ["Si", 0.3764, 0.8736, 0.1296], ["Si", 0.6236, 0.1264, 0.1296], ["Si", 0.8764, 0.3736, 0.1296], ["Si", 0.6236, 0.6264, 0.1296], ["Si", 0.8764, 0.8736, 0.1296], ["Si", 0.9941, 0.0066, 0.0876], ["Si", 0.2446, 0.2587, 0.0868], ["Si", 0.0063, 0.4954, 0.0888], ["Si", 0.2563, 0.7434, 0.0859], ["Si", 0.5058, 0.9964, 0.0872], ["Si", 0.7552, 0.2389, 0.0858], ["Si", 0.4971, 0.4967, 0.083], ["Si", 0.747, 0.749, 0.0877], ["Ge", 0.1215, 0.38, 0.038], ["Si", 0.378, 0.1344, 0.0497], ["Ge", 0.1025, 0.861, 0.0487], ["Si", 0.3732, 0.6266, 0.0356], ["Ge", 0.616, 0.348, 0.0431], ["Si", 0.8836, 0.1214, 0.0368], ["Ge", 0.6246, 0.8673, 0.0397], ["Si", 0.8762, 0.618, 0.0511], ["Si", 0.9796, 0.2757, 0.9936], ["Ge", 0.261, 0.9796, 0.0212], ["Si", 0.9871, 0.7321, 0.0037], ["Ge", 0.2096, 0.5407, 0.9891], ["Si", 0.5003, 0.2137, 0.9967], ["Ge", 0.7852, 0.9536, 0.9942], ["Si", 0.4678, 0.7853, 0.9956], ["Ge", 0.7671, 0.4735, 0.0112], ["N", 0.9771, 0.3651, 0.7331], ["Er", 0.3596, 0.8925, 0.5389], ["Er", 0.0729, 0.7741, 0.4999], ["O", 0.9994, 0.0094, 0.6453], ["Al", 0.6072, 0.0031, 0.7418], ["Al", 0.1159, 0.78, 0.7859], ["Al", 0.1561, 0.9467, 0.8748], ["O", 0.0449, 0.2863, 0.6504], ["Al", 0.2961, 0.6848, 0.7453], ["Er", 0.8414, 0.982, 0.5165], ["O", 0.934, 0.6534, 0.5191], ["N", 0.0881, 0.6571, 0.9717], ["O", 0.451, 0.7295, 0.8628], ["O", 0.5528, 0.0931, 0.974], ["O", 0.9601, 0.8806, 0.5577], ["O", 0.7185, 0.3775, 0.5635], ["N", 0.2041, 0.3035, 0.7927], ["O", 0.0608, 0.4395, 0.8836], ["O", 0.315, 0.8959, 0.8911], ["Er", 0.3083, 0.0012, 0.7326], ["O", 0.8905, 0.8216, 0.9775], ["O", 0.5113, 0.4956, 0.5846], ["Al", 0.9667, 0.6798, 0.648], ["Al", 0.9284, 0.5216, 0.8689], ["N", 0.7834, 0.4759, 0.6771], ["Er", 0.9856, 0.5772, 0.7506], ["Al", 0.0499, 0.9196, 0.6026], ["O", 0.7115, 0.3116, 0.8366], ["O", 0.9418, 0.6677, 0.8899], ["Al", 0.4728, 0.8529, 0.9003], ["O", 0.4849, 0.0081, 0.4877], ["O", 0.5943, 0.1853, 0.6241], ["Al", 0.072, 0.2655, 0.8969], ["O", 0.3548, 0.8832, 0.9924], ["O", 0.2647, 0.4767, 0.9405], ["O", 0.9273, 0.2502, 0.8696], ["O", 0.7528, 0.9328, 0.7464], ["O", 0.4779, 0.7451, 0.5217], ["N", 0.5104, 0.2455, 0.5455], ["Al", 0.4673, 0.1172, 0.8339], ["N", 0.3404, 0.1824, 0.6403], ["Al", 0.3624, 0.2799, 0.771], ["O", 0.4762, 0.2725, 0.8107], ["Al", 0.0862, 0.2545, 0.7554], ["O", 0.426, 0.0235, 0.5847], ["O", 0.1816, 0.8378, 0.8315], ["O", 0.9749, 0.4492, 0.4713], ["N", 0.5174, 0.4998, 0.4963], ["O", 0.7262, 0.8311, 0.531], ["O", 0.5526, 0.492, 0.8971], ["O", 0.8294, 0.0192, 0.8519], ["Al", 0.5609, 0.4023, 0.5412], ["O", 0.8753, 0.3771, 0.9837], ["O", 0.2367, 0.5651, 0.6075], ["Al", 0.5674, 0.6261, 0.7682], ["O", 0.743, 0.972, 0.9407], ["O", 0.7032, 0.2178, 0.9211], ["Er", 0.6936, 0.5385, 0.6091], ["Al", 0.8583, 0.2507, 0.7423], ["O", 0.7562, 0.3155, 0.4755], ["O", 0.2182, 0.728, 0.5432], ["N", 0.7132, 0.3323, 0.757], ["O", 0.31, 0.9367, 0.6687], ["O", 0.0481, 0.8732, 0.9065], ["O", 0.2343, 0.2766, 0.8835], ["Al", 0.1555, 0.0643, 0.4831], ["Al", 0.6284, 0.2392, 0.7961], ["O", 0.3652, 0.3741, 0.4464], ["O", 0.6879, 0.6808, 0.8915], ["Al", 0.7323, 0.6365, 0.6987], ["O", 0.2675, 0.3986, 0.6812], ["N", 0.3341, 0.6269, 0.692], ["O", 0.8053, 0.4548, 0.8966], ["Al", 0.5725, 0.1336, 0.5098], ["Al", 0.2169, 0.7205, 0.599], ["N", 0.1688, 0.61, 0.7778], ["N", 0.8419, 0.6914, 0.6087], ["N", 0.099, 0.0938, 0.8579], ["Al", 0.3042, 0.0204, 0.6228], ["Er", 0.8243, 0.834, 0.8949], ["Al", 0.4087, 0.4744, 0.7047], ["Al", 0.7004, 0.2219, 0.579], ["Er", 0.3814, 0.5944, 0.5493], ["O", 0.3256, 0.0877, 0.8115], ["N", 0.1285, 0.6399, 0.4476], ["O", 0.9518, 0.1662, 0.7808], ["O", 0.8841, 0.5135, 0.8139], ["O", 0.1568, 0.1619, 0.715], ["Al", 0.7834, 0.2978, 0.8864], ["N", 0.9618, 0.7938, 0.7688], ["O", 0.1916, 0.9748, 0.5868], ["Al", 0.6902, 0.5445, 0.921], ["Al", 0.9465, 0.1593, 0.6487], ["Er", 0.8094, 0.4947, 0.4991], ["O", 0.4299, 0.6934, 0.7747], ["O", 0.3991, 0.1842, 0.7296], ["Al", 0.7122, 0.1052, 0.6566], ["Al", 0.6571, 0.4061, 0.708], ["O", 0.3138, 0.4882, 0.8488], ["O", 0.0446, 0.2356, 0.9504], ["Al", 0.6183, 0.0865, 0.9226], ["O", 0.4343, 0.3075, 0.9665], ["O", 0.5078, 0.7791, 0.947], ["Al", 0.6853, 0.9724, 0.8345], ["N", 0.9978, 0.0545, 0.4784], ["Al", 0.4758, 0.2029, 0.6804], ["O", 0.2196, 0.8308, 0.7465], ["Al", 0.0716, 0.7191, 0.9176], ["Al", 0.2929, 0.7552, 0.8599], ["Al", 0.8392, 0.7299, 0.5542], ["O", 0.222, 0.9271, 0.4922], ["O", 0.5901, 0.9529, 0.8818], ["O", 0.6246, 0.1367, 0.4523], ["O", 0.3697, 0.7725, 0.6031], ["O", 0.5177, 0.3581, 0.6844], ["Al", 0.2106, 0.541, 0.6619], ["O", 0.6318, 0.7029, 0.6576], ["Er", 0.4418, 0.786, 0.6673], ["Al", 0.2065, 0.2537, 0.6701], ["N", 0.8618, 0.7494, 0.688], ["Al", 0.4534, 0.179, 0.5939], ["O", 0.6078, 0.1167, 0.6999], ["O", 0.1973, 0.662, 0.8895], ["O", 0.8177, 0.1787, 0.6164], ["O", 0.6163, 0.5472, 0.8138], ["Al", 0.7423, 0.4434, 0.8057], ["N", 0.0474, 0.5573, 0.6752], ["O", 0.8504, 0.1494, 0.6957], ["O", 0.6989, 0.566, 0.9733], ["O", 0.4884, 0.1561, 0.8867], ["Al", 0.5646, 0.6164, 0.8619], ["O", 0.2337, 0.1939, 0.4731], ["O", 0.7091, 0.6108, 0.5459], ["N", 0.6006, 0.0713, 0.7983], ["O", 0.7357, 0.9512, 0.6487], ["Al", 0.2078, 0.5005, 0.8897], ["O", 0.7183, 0.6787, 0.7536], ["O", 0.3733, 0.4387, 0.7585], ["Al", 0.799, 0.8019, 0.7779], ["Al", 0.7607, 0.7988, 0.6432], ["O", 0.5724, 0.5425, 0.7205], ["N", 0.87, 0.8668, 0.454], ["Al", 0.2536, 0.4736, 0.7976], ["Er", 0.4215, 0.3413, 0.9028], ["O", 0.709, 0.1106, 0.5383], ["Al", 0.9464, 0.1188, 0.8371], ["Er", 0.9194, 0.9247, 0.7107], ["O", 0.4856, 0.9127, 0.7256], ["O", 0.7284, 0.8219, 0.826], ["Al", 0.6291, 0.7108, 0.5121], ["Al", 0.2179, 0.1883, 0.836], ["O", 0.0869, 0.7753, 0.6255], ["Al", 0.9582, 0.4178, 0.6784], ["O", 0.7086, 0.6668, 0.465]]}, "definitions": "The barrier for holes is the channel's valence edge less the insulator's, and that for electrons is the insulator's conduction edge less the channel's. By our own rule, the glass's valence edge passes over one filled level for every 20 anions, which in oxides usually puts it 0.2 to 0.7 eV under the highest, and with nitrogen can put it further. Its conduction edge passes over up to as many empty levels that are spread over fewer than ten atoms.", "notes_on_the_results": {"why_null": "On silicon, melts by this potential put the conduction edges of Al₂O₃, AlN and ZrO₂ 0.9 to 1.7 eV below those from internal photoemission. Si₃Ge wasn't compared, but its faces are mostly silicon, so its barriers are left null too where the cations are mostly Al or mostly Zr."}, "run_times": ["r²SCAN and HSE06 on the channel's crystal in our DFT code (8 atoms): 120 s on 16 vCPUs (Intel Xeon).", "melt, quench and vibrations of the glass with PET-MAD, 6 runs (118 atoms): 1,490 to 2,742 s each on 4 vCPUs (AMD EPYC, Intel Xeon).", "r²SCAN relaxation of the glass in our DFT code, 6 runs (118 atoms): 100 to 1,030 s each on 16 vCPUs (AMD EPYC, Intel Xeon).", "levels of the glass in our DFT code, once with HSE06 and twice with dielectric-dependent PBE0, 6 runs (118 atoms): 161 to 964 s each on 16 vCPUs (AMD EPYC, Intel Xeon).", "melt and quench of the insulator on the channel with PET-MAD, 10 runs (242 atoms): 845 to 1,918 s each on 16 vCPUs (AMD EPYC, Intel Xeon).", "r²SCAN relaxation of the stack in our DFT code, 10 runs (242 atoms): 141 to 527 s each on 16 vCPUs (AMD EPYC, Intel Xeon)."]}